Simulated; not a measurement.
{"formula": "YSc2N3", "space_group": "P-3m1", "property": "doping limits", "method": {"name": "r²SCAN supercells of the charged native defects, at one k-point, corrected for their size, and set against HSE06's band edges", "program": "VASP 6.6.1, with our DFT code for the band edges and the permittivity, and pydefect 0.10.1 for the correction", "known_error": "Where two crystals' limits differed by 0.75 eV or more, the one with the lower value had reached the higher measured carrier density in 26 of 26 p-type pairs, mostly against three oxides, and 36 of 47 n-type ones, and in wide gaps the limits can be too hopeful by 0.7 eV or more."}, "notes": ["The limits are from vacancies of Y, Sc and N; interstitial Y, Sc and N; the antisites N on Y, N on Sc, Y on N and Sc on N. Net charges are in brackets, with any spin. With its electrons paired, each is taken at its usual charges, or, if it has none, at growing charges of both signs, up to one that is too great for it, and beyond 4 only as far as its ions' full charges lead. Unpaired electrons are tried where one of those states has a level for them. A listed state needn't be the defect's stable one anywhere in the gap, and at a high charge may include carriers that the host traps beside it. The supercell has 54 atoms, and its images lie 9.8 Å apart. There, at one mean-value k-point, away from Γ, VASP relaxed 112 defect structures with PBEsol, and then, with r²SCAN, each defect's best at each charge that it held. A relaxation stops, often at its first step in the second functional, once it is predicted to gain under 4 meV more in the first or 8 meV in the second, and that gain is counted. One that runs out of steps may have up to 50 meV left. The size correction (after Kumagai and Oba) uses a static permittivity of 59.", "A limit is the Fermi level at which the first of these native defects costs nothing, and says nothing of whether a dopant dissolves or is shallow."], "caution": "Some of these results are doubtful; see the notes after them.", "structure": {"cell": {"a": 3.278, "c": 8.029}, "sites": [["Y", "1a", 0, 0, 0], ["Sc", "2d", "1/3", "2/3", 0.3404], ["N", "1b", 0, 0, 0.5], ["N", "2d", "1/3", "2/3", 0.8198]], "relaxed_in": "r²SCAN", "starting_structure": "a calculated one from the Open Quantum Materials Database"}, "values": {"host_band_gap_eV": 0.91, "p_type_limit_above_valence_band_eV": -0.11, "n_type_limit_below_conduction_band_eV": -2.21, "growth_for_these_limits": "the best for each doping"}, "ground_state": {"method": "r²SCAN", "program": "our DFT code", "energy_above_hull_meV_per_atom": 54, "magnetic_order": "none"}, "notes_on_the_results": {"notes": ["Aligned by the mean electrostatic potential, HSE06's valence-band top lies 0.42 eV below r²SCAN's, and its conduction-band bottom 0.13 eV above r²SCAN's, whose gap is 0.36 eV with the supercell's settings. The chemical potentials are bounded by the crystal's competing phases, calculated in our DFT code with r²SCAN at 0 K, and by N₂ at 1000 K and 1 bar, with free energies from CODATA and the NIST-JANAF tables. Any lower form of its own formula is ignored. These energies put the crystal 54 meV per atom above its competing phases of other formulas, so it is taken as level with them, which narrows the chemical potentials' range or fixes them. No growth is in equilibrium with so unstable a crystal. Its own atoms' chemical potentials are on average 0.05 eV higher than those that are used, and one element's may be many times that, which could shift a limit either way.", "p-type limit: −0.11 eV, counted from the valence-band top into the gap, and so inside the band. Only with the Fermi level there would the N vacancy (3+) cost nothing. By HSE06's edges that is too near the edge to tell whether p-type doping is hindered. This is with chemical potentials, counted from the elements at 0 K, of −2.89 eV for Y, −3.33 eV for Sc and −1.03 eV for N, in equilibrium with N₂ gas at 1000 K and 1 bar, solid ScN from the Materials Project and solid YN from the Materials Project.", "In that growth, with the Fermi level at the valence-band top, the formation energies, in the order in which the donors would pin it, are 0.34 eV for the N vacancy (3+), 0.46 eV for the N vacancy (2+, spin 1/2), 6.85 eV for Sc on N (6+), 3.47 eV for interstitial N (3+), 7.59 eV for Y on N (6+), 6.43 eV for Sc on N (5+, spin 1/2), 1.54 eV for the N vacancy (+), 7.82 eV for Y on N (5+, spin 1/2), 6.69 eV for Sc on N (4+), 5.07 eV for interstitial Sc (3+), 3.61 eV for interstitial N (2+, spin 1/2), 8.52 eV for Y on N (4+), 7.43 eV for interstitial Y (3+), 8.12 eV for Sc on N (3+, spin 1/2), 9.73 eV for Y on N (3+, spin 1/2), 7.54 eV for N on Sc (2+), 3.96 eV for interstitial N (+, spin 1), 9.67 eV for Sc on N (2+), 11.04 eV for Y on N (2+) and 8.60 eV for N on Sc (+, spin 1/2). Where a defect costs more at a greater charge, by these energies it never takes that charge with the Fermi level in the gap. Around the N vacancy (3+), its 6 nearest Sc (at first 2.29 Å away) move about 0.2 Å outwards.", "n-type limit: −2.21 eV, counted from the conduction-band bottom into the gap, and so inside the band. Only with the Fermi level there would the Y vacancy (3−) cost nothing. This is with chemical potentials, counted from the elements at 0 K, of 0.00 eV for Y, −0.44 eV for Sc and −3.92 eV for N, in equilibrium with elemental Y, solid ScN from the Materials Project and solid YN from the Materials Project.", "In that growth, with the Fermi level at the conduction-band bottom, the formation energies, in the order in which the acceptors would pin it, are 6.64 eV for the Y vacancy (3−), 7.82 eV for the Sc vacancy (3−), 13.54 eV for N on Y (4−), 11.26 eV for interstitial N (3−), 15.10 eV for N on Sc (4−), 12.95 eV for N on Y (3−, spin 1/2), 14.49 eV for N on Sc (3−, spin 1/2), 12.50 eV for N on Y (2−, spin 1), 13.88 eV for N on Sc (2−, spin 1), 7.53 eV for interstitial N (−), 12.51 eV for N on Y (−, spin 1/2) and 13.72 eV for N on Sc (−, spin 1/2). Where a defect costs more at a greater charge, by these energies it never takes that charge with the Fermi level in the gap. Around the Y vacancy (3−), its 6 nearest N (at first 2.38 Å away) move about 0.15 Å outwards.", "N on Y (2+), N on Y (+), N on Sc (4+), N on Sc (3+) and the Sc vacancy (2−) are left out, since each doesn't hold that charge here, and takes electrons from the valence band or from distant atoms. The N vacancy (3−), the N vacancy (−), the N vacancy (2−), interstitial N (2−), N on Y (6−), N on Y (5−), N on Sc (6−), N on Sc (5−), Y on N (2−), Y on N (−), Sc on N (2−) and Sc on N (−) are left out, since each doesn't hold that charge here, and gives electrons to the conduction band or to distant atoms. Whether a defect holds a charge was tested only in PBEsol or r²SCAN, so a state that is left out might be held with the Fermi level between r²SCAN's band edge and HSE06's. Both limits lie beyond r²SCAN's own band edges, so such a state could pin the Fermi level sooner. A hole or an electron in a wide orbital that is made of a band's own states is taken to move with that band's edge from r²SCAN to HSE06. The formation energies above include that change, which is 0.27 eV for Sc on N (2+) and 0.13 eV for Sc on N (3+, spin 1/2). Far inside a band, a charge state that wasn't calculated can form first. So may one that the defect doesn't hold at the band's edge. Such a limit can therefore be too hopeful, by up to about 1 eV.", "The remaining notes are on the crystal's structure and ground state.", "In r²SCAN, a gap as narrow as this crystal's is often half the real one, or less."]}, "run_times": {"this_property": ["Our DFT code, r²SCAN single point (6 atoms, 144 k-points): 7 s on 4 vCPUs (Intel Xeon Platinum 8488C).", "Our DFT code, HSE06 single point with band energies (6 atoms, 243 k-points, bands at 1 k-point): 19 s on 16 vCPUs (AMD EPYC).", "Our DFT code, r²SCAN single point with band energies (6 atoms, 243 k-points, bands at 4 k-points): 4 s on 4 vCPUs (Intel Xeon 6975P-C).", "Our DFT code, r²SCAN DFPT Γ-point phonons, permittivity and Born charges with their ground state (6 atoms, 400 k-points, 1,176-point k-mesh for the density and further k-points of its own for the field's response): 26 s on 16 vCPUs (AMD EPYC).", "pydefect, finite-size charge corrections, 147 runs: 2 to 4 s each on 4 vCPUs, summing to 5.7 min.", "Its runs, timed or not, include those on the perfect crystal, and any on an element, but not those behind its hull of competing phases."]}}